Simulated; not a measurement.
{"formula": "YAuIn3", "space_group": "I4mm", "property": "electric field gradients and quadrupole couplings", "method": {"name": "r²SCAN", "program": "dft", "known_error": "These runs use's own PAW data, which differ from the ground state's."}, "notes": ["The gradients are for atoms at rest. Vzz is the tensor's principal value of largest size. A coupling is the size of eQVzz/h, for the isotope's tabulated quadrupole moment Q (Stone, IAEA, INDC(NDS)-0833, 2021). A site's number counts its element's sites in the structure's order.", "Spin–orbit coupling is left out, which can move the gradients at and beside Au and In. In our tests it moved some heavy elements' by next to nothing, and Bi's in Bi₂Se₃ by over half.", "At Y, In1 and In2, a coarser mesh of k-points may change the gradient by up to a quarter, or by 0.04 × 10²¹ V/m² where it is small."], "caution": "Some of these results are doubtful; see the notes after them.", "structure": {"cell": {"a": 4.418, "c": 12.465}, "sites": [["Y", "2a", 0, 0, 0], ["Au", "2a", 0, 0, 0.4134], ["In", "2a", 0, 0, 0.6226], ["In", "4b", 0, 0.5, 0.2773]], "relaxed_in": "r²SCAN", "starting_structure": "a guess, made by putting other elements into a known structure and scaling its cell"}, "values": {"sites": {"Y": {"Vzz_1e21_V_per_m2": 5.89, "asymmetry": 0.0}, "Au": {"Vzz_1e21_V_per_m2": -2.28, "asymmetry": 0.0, "Vzz_axis": "along c (towards a neighbouring In)", "isotope": "197Au", "quadrupole_coupling_size_MHz": 30.1, "highest_NQR_line_MHz": 15.1}, "In1": {"Vzz_1e21_V_per_m2": -7.41, "asymmetry": 0.0, "isotope": "115In", "quadrupole_coupling_size_MHz": 138, "highest_NQR_line_MHz": 23.0}, "In2": {"Vzz_1e21_V_per_m2": -5.5, "asymmetry": 0.87, "isotope": "115In", "quadrupole_coupling_size_MHz": 103, "highest_NQR_line_MHz": 16.0}}}, "ground_state": {"method": "r²SCAN", "program": "dft", "energy_above_hull_meV_per_atom": 113, "magnetic_order": "none"}, "notes_on_the_results": {"notes": ["By Löwdin's projections in the DFT code, Au's d orbitals hold 9.60 electrons, and dxy + dx²−y² − (dxz + dyz)/2 − dz² is +0.01, with z along the axis of Vzz. These counts move charge from anions to cations, so they compare only between sites with like neighbours, and to about 0.03 electron. A positive imbalance makes Vzz more positive, but uneven p orbitals, which aren't counted, often outweigh it.", "The gradient at Au is less sure than the known error says. Those of linear gold(I) were 11 to 38% too small, and those of square-planar gold(III) up to 1.9 mm/s off, most of all where the measured one is near zero.", "Where the asymmetry is near 1, Vzz's sign and axis say little."]}, "run_times": {"this_property": ["r²SCAN single point with electric field gradients (5 atoms, 4,000 k-points): 43 s on 4 vCPUs (Intel Xeon).", "r²SCAN single point with electric field gradients on a coarser k-mesh as a check (5 atoms, 1,600 k-points): 35 s on 4 vCPUs (Intel Xeon).", "r²SCAN single point (5 atoms, 800 k-points): 19 s on 4 vCPUs (AMD EPYC).", "Together these used 6.5 vCPU-minutes."]}}